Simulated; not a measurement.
{"formula": "BaPtV2O8", "space_group": "C2/m", "property": "relaxed structure and formation energy", "method": {"name": "r²SCAN", "program": "dft", "known_error": "On oxides and halides in our tests, it missed measured formation enthalpies by 0.07 eV per atom and volumes by 1% on average. Its competing phases and elements may have used one too. Put on one zero, their energies agreed within 0.13 meV per atom in nine of ten, but about one magnetic run in fifty ended in another state."}, "notes": ["The values with spin–orbit coupling rest on a further run, with no atom moved. All the others leave it out.", "The hull is built from a list of measured and predicted phases of these elements, in the same method. Most of those were relaxed by a learned potential and then loosely by DFT, which in a few left the potential's cell as it was.", "In our tests the cohesive energies of 22 transition metals missed by 0.4 eV per atom on average, and a compound carries its elements' errors in proportion.", "A label such as O1 counts that element's sites, in the structure's order.", "The formation energy is relative to bcc Ba, fcc Pt, bcc V and O₂ molecules.", "Our list of phases has no other structure of this formula, so none was compared.", "In our tests on thirteen oxides of pentavalent V, the gap in r²SCAN was from 13% narrower than the measured one to 30% wider, and more often wider."], "caution": "Some of these results are doubtful; see the notes after them.", "structure": {"cell": {"a": 8.523, "b": 5.591, "c": 7.656, "beta": 94.34}, "sites": [["Ba", "2a", 0, 0, 0], ["Pt", "2c", 0, 0, 0.5], ["V", "4i", 0.3744, 0, 0.702], ["O", "4i", 0.2293, 0, 0.5388], ["O", "4i", 0.3129, 0, 0.902], ["O", "8j", 0.009, 0.2422, 0.3107]], "relaxed_in": "r²SCAN", "before_relaxation": {"source": "a calculated one, made by putting other elements into a structure from the Materials Project or the Crystallography Open Database and relaxing it with the learned potential PET-OMat", "space_group": "C2/m", "cell": {"a": 8.757, "b": 5.681, "c": 7.778, "beta": 92.69}, "sites": [["Ba", "2a", 0, 0, 0], ["Pt", "2c", 0, 0, 0.5], ["V", "4i", 0.3673, 0, 0.7025], ["O", "4i", 0.2231, 0, 0.5443], ["O", "4i", 0.3059, 0, 0.9051], ["O", "8j", 0.0185, 0.2392, 0.3114]]}}, "values": {"formation_energy_eV_per_atom": -2.29, "energy_above_hull_meV_per_atom": 0, "cohesive_energy_eV_per_atom": 5.61, "band_gap_eV": 2.06, "gap_is_direct": false, "least_direct_gap_eV": 2.25, "density_g_per_cm3": 5.13, "volume_Å3_per_atom": 15.16, "magnetic_order": "none", "formation_energy_with_spin_orbit_eV_per_atom": -2.299, "band_gap_with_spin_orbit_eV": 2.02, "least_direct_gap_with_spin_orbit_eV": 2.18, "dimensions_of_bonding": 3, "is_polar": false, "nearest_neighbours_Å": {"V–O": 1.66, "Pt–O": 1.95, "Ba–O": 2.73}, "neighbours": {"Ba": "10 O (4 at 2.73, 2 at 2.83 and 4 at 3.28 Å)", "Pt": "6 O (2 at 1.95 and 4 at 1.99 Å) [PtO₆ octahedron, angles 86 to 94°]", "V": "4 O (1 at 1.66, 1 at 1.69 and 2 at 1.76 Å) [VO₄ tetrahedron, angles 106 to 115°]", "O1": "1 V at 1.69 Å and 1 Pt at 1.95 Å (V–O–Pt 141°)", "O2": "1 V at 1.66 Å and 3 Ba (1 at 2.83 and 2 at 3.28 Å)", "O3": "1 V at 1.76 Å, 1 Pt at 1.99 Å (V–O–Pt 131°) and 1 Ba at 2.73 Å"}, "shortest_distances_of_other_pairs_Å": {"Pt–V": 3.41, "Ba–V": 3.71, "Ba–Pt": 3.83, "V–V": 3.89}, "lowest_mixture_of_other_formulas": [{"formula": "BaV2O6", "space_group": "C222", "share_of_atoms": 0.75, "formation_energy_eV_per_atom": -2.843, "structure_is_from": "the Materials Project"}, {"formula": "PtO2", "space_group": "Pnnm", "share_of_atoms": 0.25, "formation_energy_eV_per_atom": -0.625, "structure_is_from": "the Materials Project"}], "energy_above_that_mixture_meV_per_atom": -1}, "notes_on_the_results": {"notes": ["A learned potential took the relaxation's first steps, and DFT finished it. Its relaxation looked for no distortion of lower symmetry, except any that an order of spins or orbitals brings. A separate calculation of its harmonic phonons, in the same method, gave an imaginary mode. That may mean that the crystal would distort at 0 K. These values are for the structure as given.", "Through its 10 O, Ba shares edges with 6 Ba, 2 Pt and 4 V, and corners with 2 V. Through its 6 O, Pt shares edges with 2 Ba, and corners with 6 V. Through its 4 O, V shares edges with 2 Ba, and corners with 1 Ba and 3 Pt.", "No moments survive from a start with parallel spins.", "The band gap is indirect, from the zone-boundary point k = (0.5, 0.5, −0.5) to a point near k = (0.43, 0, 0.07). The least direct gap lies at a point near k = (0.53, 0, 0.13). Here k is in the reciprocal axes of the conventional cell."]}, "run_times": {"relaxation_and_ground_state": ["r²SCAN single point, 3 runs (12 atoms): from 6 s (36 k-points) to 43 s (48 k-points, spin-polarised) on 4 vCPUs (AMD EPYC), summing to 62 s.", "r²SCAN relaxation (12 atoms, 48 k-points, 7 steps): 17 s on 4 vCPUs (AMD EPYC).", "r²SCAN single point with band energies (12 atoms, 48 k-points, bands at 118 k-points): 9 s on 16 vCPUs (AMD EPYC).", "r²SCAN single point with band energies, 2 runs (12 atoms, 48 k-points): 8 s (bands at 30 k-points) and 17 s (bands at 81 k-points) on 4 vCPUs (AMD EPYC).", "r²SCAN+SOC single point with band energies (12 atoms, 36 k-points, bands at 14 k-points): 7 s on 16 vCPUs (AMD EPYC).", "Together these used 11 vCPU-minutes."]}}